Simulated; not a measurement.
{"formula": "Ba2Au4BiSb3", "space_group": "P-4m2", "property": "orbital make-up of the electronic states", "method": {"name": "r²SCAN+rVV10, with Löwdin's projections of the states", "program": "our DFT code", "known_error": "In our tests on 61 crystals, our DFT code and VASP agreed within 0.05 eV on a centre and 1 point on a share nine times in ten, but another choice of orbitals often changes a share by 10 to 60% of itself, and typically moves a centre by 0.1 eV, or by 0.3 for an early metal's d and 0.7 for a metal's p."}, "notes": ["Our DFT code projects the states on free atoms' orbitals, made orthogonal by Löwdin's method, and our own script averages over energy, so counts and shares are approximate.", "A shell's centre is the mean energy of the middle 80% of its filled states, over all its element's atoms, and its marks are the means around their 10% and 90% points. Its count includes its share of the bonds, so a formally empty shell has one too.", "Energies are from the Fermi level, and states are counted down to −12 eV, or −17 for Ba 5p, Bi 6s, Bi 6p, Sb 5s and Sb 5p. A shell may have gaps between its marks, so its centre is a mean and needn't be a level. Weight in a distant band can pull a mark far out, and the centre too.", "Densities of states are of both spins, and are converged to about 5%, except beside narrow peaks and in dips. Those at the Fermi level are averaged over about 0.1 eV, so beside a steep edge they take in its tail.", "The rest of the states lies in shells that aren't named, such as most elements' outer s, or in no orbital, as between the atoms. Most metals' empty p shells aren't projected on, so their neighbours' counts and shares take in part of that weight.", "The empty d shell of Ba is projected on for the shares, and not for the counts.", "The d shell of Ba is wide enough to take in part of the neighbours' states, so its weight at the Fermi level can be too high.", "These states are calculated without spin–orbit coupling, which would split Au 5d, Ba 5p, Bi 6p and Sb 5p."], "values": {"filled_shells": {"Ba 5p": {"electrons_per_atom": 6.0, "centre_eV": -13.91, "lower_mark_eV": -14.0, "upper_mark_eV": -13.5}, "Au 5d": {"electrons_per_atom": 9.7, "centre_eV": -4.84, "lower_mark_eV": -5.8, "upper_mark_eV": -3.3}, "Bi 6s": {"electrons_per_atom": 1.9, "centre_eV": -11.18, "lower_mark_eV": -12.5, "upper_mark_eV": -4.6}, "Bi 6p": {"electrons_per_atom": 3.6, "centre_eV": -3.24, "lower_mark_eV": -7.0, "upper_mark_eV": -0.6}, "Sb 5s": {"electrons_per_atom": 1.8, "centre_eV": -9.57, "lower_mark_eV": -10.9, "upper_mark_eV": -3.2}, "Sb 5p": {"electrons_per_atom": 3.9, "centre_eV": -3.26, "lower_mark_eV": -6.2, "upper_mark_eV": -0.7}}, "states_at_the_fermi_level_per_eV_per_atom": 0.4, "mean_states_per_eV_per_atom_in_ranges_from_the_fermi_level": {"−1.5 to 0 eV": 0.44, "−0.3 to 0 eV": 0.39, "0 to 0.3 eV": 0.34, "0 to 1.5 eV": 0.26}, "shares_at_the_fermi_level_percent": {"Sb 5p": 42, "Bi 6p": 16, "Au 5d": 15, "Ba 5d": 14, "Sb 5s": 2, "Bi 6s": 1, "the rest": 10}, "states_at_the_fermi_level_per_eV_per_atom_of_its_element": {"Ba 5d": 0.28, "Au 5d": 0.15, "Bi 6s": 0.035, "Bi 6p": 0.63, "Sb 5s": 0.031, "Sb 5p": 0.57}}, "structure": {"cell": {"a": 4.904, "c": 11.173}, "sites": [["Ba", "2g", 0, 0.5, 0.2351], ["Au", "1a", 0, 0, 0], ["Au", "1b", 0.5, 0.5, 0], ["Au", "2g", 0, 0.5, 0.6369], ["Bi", "1c", 0.5, 0.5, 0.5], ["Sb", "1d", 0, 0, 0.5], ["Sb", "2g", 0, 0.5, 0.8763]], "relaxed_in": "r²SCAN+rVV10", "starting_structure": "a calculated one from the Alexandria database"}, "ground_state": {"method": "r²SCAN+rVV10", "program": "our DFT code", "energy_above_hull_meV_per_atom": 9, "magnetic_order": "none"}, "notes_on_the_results": {"notes": ["Within 1.5 eV of the Fermi level the density of states, per eV and atom and averaged over about 0.1 eV, is highest (0.59) at −1.30 eV. Within 1.5 eV of the Fermi level it is lowest (0.18) at +0.95 eV."]}, "run_times": {"this_property": ["Our DFT code, r²SCAN+rVV10 single point with density of states, 2 runs (10 atoms, 196 k-points, 1,176-point k-mesh for the density of states): 47 s each on 16 vCPUs (AMD EPYC).", "Of these, the runs added for the analysis of the shells (methods run: r²SCAN+rVV10) used 13 vCPU-minutes.", "Of these, the runs added for the analysis of the Fermi level (methods run: r²SCAN+rVV10) used 13 vCPU-minutes.", "A calculation may also rest on runs that weren't added for it."]}}